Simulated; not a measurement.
{"formula": "MnRhPdCu", "space_group": "Pma2", "property": "altermagnetism and spin splitting", "method": {"name": "r²SCAN", "program": "dft", "known_error": "Its classing of a given order agreed with a second analysis for all 137 antiferromagnets in our tests, so it is as sure as the calculated order and structure."}, "notes": ["These values belong to the calculated collinear order, which may well not be the real one, and another order would have others.", "In the calculated order, spins are opposed in all of the Mn–Mn pairs at 2.93 Å and in none at 3.14 Å. The real crystal's pattern can be another.", "The remaining notes are on the crystal's structure and ground state.", "r²SCAN can give a metal moments that are too large, or that the real one lacks, and can choose the wrong order."], "values": {"is_altermagnet": false, "largest_spin_moment_within_a_sphere_μB": 3.9}, "structure": {"cell": {"a": 4.281, "b": 4.302, "c": 5.92}, "sites": [["Mn", "2c", 0.25, 0.2323, 0], ["Rh", "2c", 0.25, 0.728, 0.2466], ["Pd", "2c", 0.25, 0.7316, 0.7343], ["Cu", "2c", 0.25, 0.2244, 0.4873]], "relaxed_in": "r²SCAN", "starting_structure": "a calculated one from the Alexandria database"}, "ground_state": {"method": "r²SCAN", "program": "dft", "energy_above_hull_meV_per_atom": 49, "magnetic_order": "antiferromagnetic"}, "notes_on_the_results": {"notes": ["It isn't an altermagnet, since a translation takes one spin's atoms to the other's, which makes the two spins' bands the same at every k-point. None of the orders that were searched is one.", "The remaining notes are on the crystal's structure and ground state.", "The crystal's relaxation began in space group P4mm with 4 atoms in the primitive cell, and didn't keep that symmetry."]}}